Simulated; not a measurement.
{"formula": "Sr2PbSe3", "space_group": "Immm", "property": "electric field gradients and quadrupole couplings", "method": {"name": "r²SCAN+rVV10", "program": "dft", "known_error": "In our tests on 74 crystals, 83 quadrupole couplings of various elements lay typically 10% from the measured ones, and within 25% four times in five, though small ones can be far off."}, "notes": ["The gradients are for atoms at rest. Vzz is the tensor's principal value of largest size. A coupling is the size of eQVzz/h, for the isotope's tabulated quadrupole moment Q (Stone, IAEA, INDC(NDS)-0833, 2021). A site's number counts its element's sites in the structure's order.", "Spin–orbit coupling is left out, which can move the gradients at and beside Pb. In our tests it moved some heavy elements' by next to nothing, and Bi's in Bi₂Se₃ by over half.", "We haven't compared a gradient at Pb with measurement, so the known error doesn't cover it.", "The remaining notes are on the crystal's structure and ground state.", "The gap in r²SCAN+rVV10 is typically 20 to 30% too narrow, by our tests.", "With spin–orbit coupling a gap in r²SCAN+rVV10 is usually too narrow, so it needn't be nearer the real one than the gap without."], "structure": {"cell": {"a": 4.393, "b": 6.203, "c": 13.21}, "sites": [["Sr", "4i", 0, 0, 0.3344], ["Pb", "2a", 0, 0, 0], ["Se", "2d", 0.5, 0, 0.5], ["Se", "4j", 0.5, 0, 0.1669]], "relaxed_in": "r²SCAN+rVV10", "starting_structure": "a calculated one from the Alexandria database"}, "values": {"sites": {"Sr": {"Vzz_1e21_V_per_m2": -0.46, "asymmetry": 0.08, "Vzz_axis": "along b (towards a neighbouring Se)", "isotope": "87Sr", "quadrupole_coupling_size_MHz": 3.42, "highest_NQR_line_MHz": 0.57}, "Pb": {"Vzz_1e21_V_per_m2": -2.68, "asymmetry": 0.23}, "Se1": {"Vzz_1e21_V_per_m2": 14.8, "asymmetry": 0.01}, "Se2": {"Vzz_1e21_V_per_m2": -7.12, "asymmetry": 0.13}}}, "ground_state": {"method": "r²SCAN+rVV10", "program": "dft", "energy_above_hull_meV_per_atom": 8, "magnetic_order": "none"}, "run_times": {"this_property": ["r²SCAN+rVV10 single point with electric field gradients (6 atoms, 192 k-points): 9 s on 4 vCPUs (AMD EPYC)."]}}